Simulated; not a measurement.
{"formula": "SrIr2GaGe", "space_group": "P4/nmm", "property": "relaxed structure and formation energy", "method": {"name": "r²SCAN", "program": "our DFT code", "known_error": "On alloys and other crystals with few anions or none in our tests, it missed measured formation enthalpies by 0.05 eV per atom and volumes by 1.5% on average. Its competing phases and elements may have used any of our builds. Put on one zero, their energies agreed within 0.13 meV per atom in nine of ten, but about one magnetic run in fifty ended in another state."}, "notes": ["A learned potential took the relaxation's first steps, and DFT finished it. No distortion of lower symmetry was looked for, except any that an order of spins or orbitals brings, so the crystal may be unstable against one.", "The values with spin–orbit coupling rest on a further run, with no atom moved. All the others leave it out. In our tests on six compounds, our DFT code and VASP differed by 0.01 eV per atom on average in the coupling's effect on the formation energy.", "The hull is built from a list of measured and predicted phases of these elements, in the same method. Most of those were relaxed by a learned potential and then loosely by DFT, which in a few left the potential's cell as it was.", "In our tests the cohesive energies of 22 transition metals missed by 0.4 eV per atom on average, and a compound carries its elements' errors in proportion.", "The states at the Fermi level are averaged over about 0.1 eV.", "A label such as Ir1 counts that element's sites, in the structure's order.", "The formation energy is relative to fcc Sr (ferromagnetic in r²SCAN, unlike the real metal; the moments lower that metal by about 8 meV per Sr atom), fcc Ir, α-Ga and diamond Ge.", "Our list of phases has no other structure of this formula, so none was compared."], "values": {"formation_energy_eV_per_atom": -0.69, "energy_above_hull_meV_per_atom": 8, "cohesive_energy_eV_per_atom": 5.24, "band_gap_eV": 0.0, "states_at_fermi_level_per_eV_per_atom": 0.35, "unenhanced_sommerfeld_coefficient_mJ_per_K2_per_mol_of_atoms": 0.83, "density_g_per_cm3": 10.88, "volume_Å3_per_atom": 18.75, "magnetic_order": "none", "formation_energy_with_spin_orbit_eV_per_atom": -0.667, "band_gap_with_spin_orbit_eV": 0.0, "states_at_fermi_level_with_spin_orbit_per_eV_per_atom": 0.37, "dimensions_of_bonding": 3, "is_polar": false, "nearest_neighbours_Å": {"Ir–Ge": 2.49, "Ir–Ga": 2.54, "Sr–Ir": 3.24}, "neighbours": {"Sr": "8 Ir (4 at 3.24 and 4 at 3.36 Å), 4 Ge at 3.27 Å and 4 Ga at 3.36 Å [1 more Ge at 3.90 Å]", "Ir1": "4 Ge at 2.49 Å, 4 Ir at 3.00 Å and 4 Sr at 3.36 Å", "Ir2": "1 Ge at 2.52 Å, 4 Ga at 2.54 Å and 4 Sr at 3.24 Å", "Ga": "4 Ir at 2.54 Å, 4 Ga at 3.00 Å and 4 Sr at 3.36 Å [distorted cuboctahedron]", "Ge": "5 Ir (4 at 2.49 and 1 at 2.52 Å) and 4 Sr at 3.27 Å [1 more Sr at 3.90 Å]"}, "shortest_distances_of_other_pairs_Å": {"Ge–Ge": 3.97}, "lowest_mixture_of_other_formulas": [{"formula": "SrIr2Ga2", "space_group": "Fddd", "share_of_atoms": 0.5, "formation_energy_eV_per_atom": -0.674, "structure_is_by_analogy": true}, {"formula": "SrIr2Ge2", "space_group": "I4/mmm", "share_of_atoms": 0.5, "formation_energy_eV_per_atom": -0.721, "structure_is_from": "the Materials Project"}], "energy_above_that_mixture_meV_per_atom": 8}, "structure": {"origin_choice": 2, "cell": {"a": 4.24, "c": 10.428}, "sites": [["Sr", "2c", 0.25, 0.25, 0.2495], ["Ir", "2a", 0.75, 0.25, 0], ["Ir", "2c", 0.25, 0.25, 0.6337], ["Ga", "2b", 0.75, 0.25, 0.5], ["Ge", "2c", 0.25, 0.25, 0.8751]], "relaxed_in": "r²SCAN", "before_relaxation": {"source": "a calculated one from the Open Quantum Materials Database", "space_group": "P4/nmm", "origin_choice": 2, "cell": {"a": 4.281, "c": 10.494}, "sites": [["Sr", "2c", 0.25, 0.25, 0.2491], ["Ir", "2a", 0.75, 0.25, 0], ["Ir", "2c", 0.25, 0.25, 0.6334], ["Ga", "2b", 0.75, 0.25, 0.5], ["Ge", "2c", 0.25, 0.25, 0.8744]]}}, "notes_on_the_results": {"notes": ["The relaxed crystal is itself among the listed phases, one from OQMD.", "No lower state came from starting with parallel or opposed spins."]}, "run_times": {"relaxation_and_ground_state": ["The learned potential PET-MAD, first guess at the structure, which DFT may not use (10 atoms): 11 s on 4 vCPUs (AMD EPYC).", "Our DFT code, r²SCAN single point, 8 runs (10 atoms): from 9 s (196 k-points, light settings) to 22 s (196 k-points, spin-polarised, light settings) on 4 vCPUs (AMD EPYC), summing to 1.9 min.", "Our DFT code, r²SCAN single point, 4 runs (20 atoms, spin-polarised, light settings): from 10 s (98 k-points) to 21 s (108 k-points) on 16 vCPUs (AMD EPYC), summing to 67 s.", "Our DFT code, r²SCAN relaxation (10 atoms, 196 k-points, 5 steps): 19 s on 4 vCPUs (AMD EPYC).", "Our DFT code, r²SCAN single point with band energies (10 atoms, 256 k-points, bands at 126 k-points): 13 s on 16 vCPUs (AMD EPYC).", "Our DFT code, r²SCAN single point with density of states (10 atoms, 147 k-points, 1,176-point k-mesh for the density of states): 9 s on 4 vCPUs (AMD EPYC).", "Our DFT code, r²SCAN+SOC single point with density of states (10 atoms, 147 k-points, 1,176-point k-mesh for the density of states): 30 s on 16 vCPUs (AMD EPYC).", "Together these used 39 vCPU-minutes."]}}